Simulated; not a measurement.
{"formula": "Pt3Si4", "space_group": "C2/m", "property": "phonon spectrum", "method": {"name": "harmonic phonons by finite displacements in r²SCAN", "program": "Our DFT code for the forces and phonopy 4.13 for the interpolation, with our own scripts for the force constants and sums", "known_error": "In our tests of r²SCAN, 11 of 136 crystals with a measured structure had an imaginary mode, and in 7 crystals whose lowest mode was at 20i to 73i cm⁻¹, VASP's lay within 9 cm⁻¹ of it."}, "notes": ["The force constants are from frozen waves at 14 distinct wavevectors, on a superlattice that is at least 15 Å across.", "The electrons are smeared by 0.15 eV, which weakens any anomaly that comes from the Fermi surface.", "The zone's boundary is listed only where a wave doubles the cell.", "In a metal an imaginary mode can depend on the functional: in our test on a compound without moments, one of about 70i cm⁻¹ in r²SCAN was a real 75 in PBEsol.", "The k-points can move a metal's low modes far: in our tests a denser mesh raised one by half in one metal, and made a large imaginary one real in another.", "The dispersion's lines are in the reciprocal axes of the conventional cell, and run from Γ up to the wave that doubles the primitive cell. A point with * is interpolated, which is least sure for the lowest branches, and can make a real mode imaginary.", "A negative frequency is an imaginary one.", "Wavevectors q are in the reciprocal axes of the conventional cell.", "The values leave out spin–orbit coupling."], "caution": "Some of these results are doubtful; see the notes after them.", "values": {"has_imaginary_modes": true, "most_imaginary_frequency_cm-1": -38, "most_imaginary_at": "Γ", "highest_frequency_cm-1": 432, "optical_frequencies_at_gamma_cm-1": [-38, -18, 32, 51, 135, 149, 182, 190, 248, 252, 263, 276, 299, 313, 326, 336, 355, 375], "frequencies_at_zone_boundary_cm-1": {"q = (0, 0, 1/2)": [-37, -28, 20, 28, 43, 53, 102, 108, 128, 170, 197, 247, 252, 260, 274, 298, 312, 326, 327, 355, 375], "q = (1, 0, 1/2)": [29, 63, 71, 87, 95, 118, 133, 140, 152, 165, 179, 255, 263, 287, 294, 295, 314, 332, 362, 381, 432], "q = (1/2, 1/2, 0)": [34, 58, 70, 84, 102, 107, 115, 134, 148, 160, 181, 261, 278, 283, 285, 299, 303, 326, 375, 404, 409], "q = (1, 0, 0)": [41, 52, 84, 94, 97, 110, 125, 138, 152, 166, 181, 256, 263, 284, 288, 308, 314, 333, 362, 372, 432], "q = (1/2, 1/2, 1/2)": [46, 52, 84, 90, 98, 101, 118, 132, 145, 169, 181, 262, 275, 278, 299, 302, 302, 324, 374, 401, 412]}, "dispersion_cm-1": {"(ζ, 0, 0)": {"ζ = 0": [-38, -18, 0, 0, 0, 32, 51, 135, 149, 182, 190, 248, 252, 263, 276, 299, 313, 326, 336, 355, 375], "ζ = 1/4*": [-35, -28, 14, 29, 51, 56, 59, 136, 150, 174, 191, 246, 255, 273, 280, 297, 313, 325, 337, 356, 388], "ζ = 1/2": [-20, 31, 32, 59, 74, 85, 93, 139, 145, 164, 188, 248, 258, 280, 297, 302, 313, 314, 356, 360, 408], "ζ = 3/4*": [30, 47, 72, 85, 89, 112, 117, 133, 153, 158, 183, 253, 262, 284, 292, 309, 314, 325, 362, 369, 425], "ζ = 1": [41, 52, 84, 94, 97, 110, 125, 138, 152, 166, 181, 256, 263, 284, 288, 308, 314, 333, 362, 372, 432]}, "(0, ζ, 0)": {"ζ = 0": [-38, -18, 0, 0, 0, 32, 51, 135, 149, 182, 190, 248, 252, 263, 276, 299, 313, 326, 336, 355, 375], "ζ = 1/4*": [-22, 20, 26, 39, 61, 82, 82, 135, 149, 167, 185, 255, 267, 275, 289, 298, 298, 315, 362, 380, 386], "ζ = 1/2": [-7, 67, 81, 84, 91, 105, 109, 134, 136, 162, 183, 269, 281, 281, 284, 300, 305, 321, 382, 405, 406], "ζ = 3/4*": [44, 57, 79, 94, 102, 113, 115, 132, 143, 156, 178, 267, 271, 283, 287, 304, 312, 327, 376, 393, 423], "ζ = 1": [41, 52, 84, 94, 97, 110, 125, 138, 152, 166, 181, 256, 263, 284, 288, 308, 314, 333, 362, 372, 432]}, "(0, 0, ζ)": {"ζ = 0": [-38, -18, 0, 0, 0, 32, 51, 135, 149, 182, 190, 248, 252, 263, 276, 299, 313, 326, 336, 355, 375], "ζ = 1/8*": [-38, -21, 7, 9, 26, 36, 52, 134, 147, 179, 192, 248, 252, 262, 276, 299, 313, 326, 335, 355, 375], "ζ = 1/4*": [-37, -25, 13, 19, 38, 52, 56, 131, 139, 174, 195, 247, 252, 262, 275, 299, 312, 326, 332, 355, 375], "ζ = 3/8*": [-37, -27, 18, 26, 42, 53, 81, 124, 129, 171, 197, 247, 252, 261, 275, 298, 312, 326, 329, 355, 375], "ζ = 1/2": [-37, -28, 20, 28, 43, 53, 102, 108, 128, 170, 197, 247, 252, 260, 274, 298, 312, 326, 327, 355, 375]}}, "density_of_states": {"bin_width_cm-1": 25, "percent_of_modes": [2, 5, 8, 9, 7, 8, 5, 5, 0, 0, 9, 12, 11, 2, 4, 5, 4, 0], "percent_imaginary": 2.6}, "mean_frequency_cm-1": null, "zero_point_energy_meV_per_atom": null, "vibrational_entropy_J_per_K_mol_atoms": null, "isochoric_heat_capacity_J_per_K_mol_atoms": null}, "structure": {"cell": {"a": 6.71, "b": 3.838, "c": 8.921, "beta": 103.11}, "sites": [["Pt", "2a", 0, 0, 0], ["Pt", "4i", 0.1215, 0, 0.3087], ["Si", "4i", 0.1839, 0, 0.5875], ["Si", "4i", 0.3812, 0, 0.1399]], "relaxed_in": "r²SCAN", "starting_structure": "a calculated one from the Alexandria database"}, "ground_state": {"method": "r²SCAN", "program": "our DFT code", "energy_above_hull_meV_per_atom": 53, "magnetic_order": "none"}, "notes_on_the_results": {"notes": ["The imaginary modes weren't calculated again with more k-points, although too few can make one where the bands are steep.", "There are imaginary modes at 7 of the 14 wavevectors that were calculated. The lowest calculated mode is 38i cm⁻¹ at Γ. It has 93% of its kinetic energy on Pt, and moves the atoms mostly along b. Pt moves furthest. So the crystal, as calculated, would distort at 0 K, unless zero-point motion prevents it. Heat can make such a structure stable, which harmonic phonons can't show.", "The sums over the modes don't count as values, since they need every mode to be real. With every imaginary mode, which is 2.6% of all, taken as a real one of the same size, the sums over the zone give a mean frequency of 204 cm⁻¹, a zero-point energy of 38.0 meV per atom, and at 298 K an entropy of 33.0 and a heat capacity of 22.5 J/(K·mol of atoms). The lowest gap in the spectrum runs from 197 to 247 cm⁻¹."]}, "run_times": {"this_property": ["Our DFT code, r²SCAN single point, 135 runs: from 8 s (7 atoms, 960 k-points) to 3.2 min (28 atoms, 240 k-points) on 16 vCPUs, summing to 2.5 h.", "phonopy, phonon spectrum and thermal properties from given force constants (7 atoms): 1 s on 4 vCPUs (AMD EPYC).", "phonopy, phonon density of states from given force constants (7 atoms): 1 s on 4 vCPUs (AMD EPYC).", "phonopy, phonon dispersion from given force constants (7 atoms): 1 s on 4 vCPUs (AMD EPYC).", "Together these used 39 vCPU-hours."]}}